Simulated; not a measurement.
{"formula": "RbBiCr4O14", "space_group": "P2_1/c", "property": "point defect", "of": {"defect": "O vacancy", "site": ["O", "4e", 0.126, 0.2217, 0.8736]}, "method": {"name": "DD-RSH-CAM supercell at one k-point, with the atoms held where r²SCAN left them after a search in PBEsol, and corrected for its size", "program": "VASP 6.6.1, with our DFT code for the band gap and the permittivities, and pydefect 0.10.1 for the correction", "known_error": "Seven anion vacancies' levels were 0.2 eV from measured ones on average."}, "caution": "Some of these results are doubtful; see the notes after them.", "structure": {"cell": {"a": 8.88, "b": 17.04, "c": 8.3, "beta": 91.71}, "sites": [["Rb", "4e", -0.0029, 0.1234, 0.2639], ["Bi", "4e", 0.4913, 0.1245, 0.2911], ["Cr", "4e", 0.2341, 0.0518, 0.6315], ["Cr", "4e", 0.2695, 0.7033, 0.8377], ["Cr", "4e", 0.2846, 0.1845, 0.9159], ["Cr", "4e", 0.2984, 0.5589, 0.5871], ["O", "4e", 0.0566, 0.0476, 0.6387], ["O", "4e", 0.1267, 0.7066, 0.9466], ["O", "4e", 0.126, 0.2217, 0.8736], ["O", "4e", 0.1637, 0.5176, 0.4907], ["O", "4e", 0.2243, 0.6444, 0.6706], ["O", "4e", 0.2794, 0.1, 0.4705], ["O", "4e", 0.3035, 0.5369, 0.1335], ["O", "4e", 0.2933, 0.1607, 0.1086], ["O", "4e", 0.308, 0.7071, 0.2755], ["O", "4e", 0.3096, 0.1007, 0.7994], ["O", "4e", 0.3663, 0.5016, 0.7269], ["O", "4e", 0.4099, 0.6643, 0.9348], ["O", "4e", 0.4172, 0.2449, 0.8711], ["O", "4e", 0.4299, 0.5839, 0.4642]], "relaxed_in": "r²SCAN", "starting_structure": "a measured one from the Crystallography Open Database"}, "values": {"stable_charges": null, "transition_levels": null}, "ground_state": {"method": "r²SCAN", "program": "our DFT code", "energy_above_hull_meV_per_atom": 1, "magnetic_order": "none"}, "notes_on_the_results": {"notes": ["Charges from +2 to 0 were calculated, in a supercell of 160 atoms whose images lie 12.0 Å apart. There, at one mean-value k-point, away from Γ, VASP relaxed six defect structures with PBEsol, and then, with r²SCAN, the best at each charge that the defect held. A relaxation stops, often at its first step in the second functional, once it is predicted to gain under 4 meV more in the first or 8 meV in the second, and that gain is counted. One that runs out of steps may have up to 50 meV left. The size correction (after Kumagai and Oba) uses a static permittivity of 8 to 22 by axis. Of three sites it is on the one that is lowest at a charge of +2, by 0.03 and 0.52 eV in PBEsol. Its other charges were started only there, and on another site its levels may differ. Of the 14 sites that O has, only three were calculated.", "VASP then ran DD-RSH-CAM on three of the defect's structures and on the perfect cell, with the atoms held. Those are the states that were stable in r²SCAN or might become so, and the hybrid hasn't tested any other charge. The valence-band top is the perfect cell's highest level, moved by r²SCAN's step from its k-point to the true top, and the gap of 4.8 eV is DD-RSH-CAM's by our DFT code. These values leave out spin–orbit coupling, which narrows the ground state's gap by 0.06 eV. DD-RSH-CAM's share of exact exchange falls from 100% at short range to 25% at long range, which is the inverse of the crystal's electronic permittivity, and is half way between at 0.4 Å. Where a band edge is made of d levels whose shell isn't full, DD-RSH-CAM's gap can be far too wide: by 1 to 3 eV in the monoxides from MnO to NiO (Liu et al., 2020, J. Phys.: Condens. Matter 32, 015502). In our tests it is 0.7 eV too wide in TiO₂, whose shell is empty, and in LiCoO₂, whose cobalt has no moment, it is 6.5 eV where HSE06 gives 4.2.", "Its levels in DD-RSH-CAM aren't settled, since not every run finished soundly.", "Counting from the valence-band top, the study from r²SCAN's energies, in HSE06's gap of 3.4 eV, has (+2/+1) at 1.72 eV; (+1/0) not settled. That puts (+2/+1) 1.71 eV below HSE06's conduction-band bottom.", "These further numbers aren't settled. By DD-RSH-CAM's own states, at +2 and 0, (+2/0) lies 2.06 eV below the conduction-band bottom.", "The remaining notes are on the crystal's structure and ground state.", "Without spin–orbit coupling, a wide gap in r²SCAN of an oxide of Bi is typically within about 10% of the measured edge of absorption."]}, "run_times": {"this_property": ["Our DFT code, r²SCAN DFPT permittivity and Born charges with their ground state (80 atoms, 18 k-points, further k-points of its own for the field's response): 2.8 min on 16 vCPUs (Intel Xeon).", "Our DFT code, RPA@r²SCAN dielectric matrix at one q-point with its ground state (80 atoms, 1 k-point, 5,237 empty bands, 100 eV screening cutoff): 12 min on 16 vCPUs (Intel Xeon).", "Our DFT code, DD-RSH-CAM single point (80 atoms, 4 k-points): 8.0 min on 32 vCPUs (AMD EPYC).", "Our DFT code, DD-RSH-CAM's screened stand-in single point with band energies (80 atoms, 4 k-points, bands at 3 k-points): 12 min on 32 vCPUs (Intel Xeon).", "Our DFT code, r²SCAN single point (80 atoms, 8 k-points): 13 s on 16 vCPUs (AMD EPYC).", "Our DFT code, HSE06 single point with band energies (80 atoms, 4 k-points, bands at 3 k-points): 6.7 min on 32 vCPUs (AMD EPYC).", "Our DFT code, r²SCAN single point with band energies (80 atoms, 16 k-points, bands at 4 k-points): 65 s on 16 vCPUs (Intel Xeon).", "Our DFT code, r²SCAN DFPT Γ-point phonons, permittivity and Born charges with their ground state (80 atoms, 18 k-points, further k-points of its own for the field's response): 21 min on 16 vCPUs (AMD EPYC).", "pydefect, finite-size charge corrections, 8 runs: 2 to 3 s each on 4 vCPUs (AMD EPYC), summing to 21 s.", "Its runs, timed or not, include those on the perfect crystal, and the semilocal search for the defect's structures."]}}